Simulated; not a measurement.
{"formula": "HgTe", "space_group": "P3_221", "property": "surface energy and band edges", "of": {"face": "(1 0 -1 0)", "termination": "Te, with Hg at 0.76 Å beneath it as cut"}, "method": {"name": "r²SCAN+rVV10 on a slab, with HSE06 for the band edges that are marked so", "program": "dft", "known_error": "In our tests on ten faces, ionisation energies were on average 0.4 eV off in HSE06 and 0.8 in r²SCAN, and up to 1.1 and 1.7 too low (MgO), and seven faces' affinities 0.3 and 0.4 eV off on average, and up to 0.9 and 1.2; the surface energy is untested."}, "notes": ["The cut isn't flat, but goes round some atoms.", "The cut breaks 8.5 Hg–Te (3.19 Å) bonds per nm², for the two new faces together.", "The slab is bare and stoichiometric. A learned potential (PET-OMat) chose its cut and starting positions, from which r²SCAN+rVV10 relaxed it, with its middle held. A reconstruction may have been missed.", "The values leave out spin–orbit coupling.", "The remaining notes are on the crystal's structure and ground state.", "Without spin–orbit coupling, a narrow gap in r²SCAN+rVV10 of a compound of Sb, Te, Hg or Tl can be too wide as well as too narrow."], "values": {"surface_energy_J_per_m2": 0.3, "ionisation_energy_eV": 4.93, "electron_affinity_eV": 4.24, "ionisation_energy_hse06_eV": 5.1, "electron_affinity_hse06_eV": 4.14, "gap_at_face_eV": 0.69, "tensile_surface_stress_averaged_over_directions_N_per_m": 0.2, "outer_atoms_move_out_from_slab_middle_A": {"Te": 0.09}}, "measured": ["Measured on HgTe (F-43m): electron affinity 5.5 eV.", "Measured on HgTe (F-43m): ionisation energy 5.5 eV (photoelectric threshold)."], "structure": {"cell": {"a": 4.558, "c": 10.284}, "sites": [["Hg", "3a", 0.3374, 0, "2/3"], ["Te", "3b", 0.4695, 0, "1/6"]], "relaxed_in": "r²SCAN+rVV10", "starting_structure": "a calculated one from the Materials Project", "slab": {"atoms": 36, "thickness_A": 23.7, "surface_cell": {"a": 4.56, "b": 10.28, "gamma": 90.0}}}, "ground_state": {"method": "r²SCAN+rVV10", "program": "dft", "energy_above_hull_meV_per_atom": 9, "magnetic_order": "none"}, "notes_on_the_results": {"notes": ["The remaining notes are on the crystal's structure and ground state.", "The crystal lies 9 meV per atom above another structure of this formula, a measured one (COD 1537778) in space group F-43m."]}, "run_times": {"this_property": ["The learned potential PET-OMat, first guess at the structure, which DFT may not use (6 atoms): 8 s on 4 vCPUs (AMD EPYC).", "The learned potential PET-OMat, screening and relaxations of candidate slabs, 3 runs (at most 128 atoms): from 81 s (1 face) to 4.6 min (13 faces) on 16 vCPUs (AMD EPYC), summing to 7.3 min.", "r²SCAN+rVV10 relaxation in a fixed cell, 6 runs (cell with vacuum): from 51 s (24 atoms, 15 k-points, 6 steps) to 1.8 min (42 atoms, 10 k-points, 5 steps) on 16 vCPUs (AMD EPYC), summing to 7.4 min.", "r²SCAN+rVV10 single point, 9 runs (cell with vacuum): from 21 s (30 atoms, 8 k-points) to 68 s (42 atoms, 21 k-points) on 16 vCPUs (AMD EPYC), summing to 5.4 min.", "r²SCAN+rVV10 single point, 4 runs: from 25 s (6 atoms, 180 k-points) to 50 s (24 atoms, 8 k-points, cell with vacuum) on 4 vCPUs (AMD EPYC), summing to 2.2 min.", "r²SCAN+rVV10 single point with band energies, 3 runs (cell with vacuum): from 1.8 min (36 atoms, 21 k-points, bands at 18 k-points) to 2.1 min (42 atoms, 21 k-points, bands at 18 k-points) on 16 vCPUs (AMD EPYC), summing to 5.7 min.", "r²SCAN+rVV10 single point with band energies, 2 runs (6 atoms, bands at 1 k-point): 9 s (108 k-points) and 9 s (144 k-points) on 4 vCPUs (AMD EPYC).", "HSE06 single point with band energies (6 atoms, 108 k-points, bands at 4 k-points): 29 s on 16 vCPUs (AMD EPYC).", "HSE06 single point, 3 runs (cell with vacuum): from 15 min (24 atoms, 8 k-points) to 3.3 h (30 atoms, 8 k-points) on 16 vCPUs (AMD EPYC), summing to 3.9 h.", "Together these used 69 vCPU-hours.", "These runs were for 3 cuts of its faces together."]}}